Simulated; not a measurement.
{"material": "amorphous Al₂Ba₂O₅ on GaN", "family": "amorphous insulators on GaN and silicon carbide", "design": {"channel": "GaN", "host": "Al", "guest": "Ba", "share": 0.5, "nitrogen": 0}, "what": "one periodic stack of amorphous Al₂Ba₂O₅ and GaN(0001), with two interfaces", "formula": "Al24Ba24Ga120H18N120O69", "method": "Quenched from the melt with the learned potential PET-MAD, and partly relaxed in r²SCAN with the channel's inner planes held. The barriers use this stack's line-up, HSE06 edges for the channel, and dielectric-dependent PBE0 edges for the vibrating glass. The channel is two mirrored halves, whose backs are capped with hydrogen and face each other across a gap.", "check_against_measurements": {"summary": "Barriers for holes were compared with 18 photoemission values from three groups, mostly of simple oxides on GaN. A change of insulator within one group's values was 0.63 eV off, against 1.03 eV for predicting no change, but among the metal oxides alone it was hardly better than predicting no change. Barriers for electrons failed the same check (1.6 eV off, no better than no change), and oxynitrides, the interface's own dipole and the other properties are unchecked.", "properties": {"barrier for holes": {"bar": "missed, with an error in a change of 0.63 eV, where 0.5 was allowed and predicting no change gives 1.03", "least_change_taken_as_resolved": "0.65 eV"}}, "failed": {"barrier for electrons": "an error in a change of 1.63 eV, against a bar of 0.50 and 1.60 for predicting no change"}}, "known_limit": "Against 12 measured cases on GaN and SiC, ten of this method's conduction edges were within about 0.8 eV, as often high as low. MgO's was about 3 eV too low, and that of an oxide of Al and Ti 1.5 eV too high. So a change in the barrier for electrons between insulators was no better than predicting none.", "caveats": ["By our own rule, a cell is partly crystallised if its cations' strongest Bragg peak is over half a perfect crystal's. Glassy ones have 0.15 to 0.4 of it, and some lie between.", "The hybrid's gaps of these glasses can miss those of real films by about 2 eV either way. Silica's is 9.9 eV against a measured 8.9 (Afanas'ev and Stesmans, 2000), and MgO's barriers on GaN are 2.3 eV for holes and 0.1 for electrons, against a measured 1.2 and 2.8 (Supardan and colleagues, 2019)."], "against_photoemission": "This very pair wasn't compared. In the check's Al₂O₃ on GaN, the insulator's conduction edge over the channel's valence edge is 0.13 eV above the median of 3 series of measurements (whose values span 0.8 eV), and the barrier for holes is within 0.1 eV of the median of 2 series of measurements (whose values span 0.8 eV). In the check's Al₀.₆₄Ti₀.₃₆O₁.₆₈ on GaN, the insulator's conduction edge over the channel's valence edge is 1.55 eV above one group's measured value, and the barrier for holes is 0.66 eV above one group's measured value. This design may miss by another amount.", "quench_ps": 13.8, "partly_crystallised": false, "strongest_bragg_peak_of_the_cations": 0.217, "barriers_ev": {"electrons": 2.924, "holes": -0.522}, "r2scan_gap_at_one_k_point_ev": 0.117, "largest_force_left_ev_angstrom": 0.287, "structure_from_learned_potential": {"lattice_angstrom": [[9.567, 5.524, 0.0], [-9.567, 5.524, 0.0], [0.0, 0.0, 50.194]], "sites_fractional": [["Ga", 0.0003, 0.5027, 0.5608], ["Ga", 0.1497, 0.8264, 0.5594], ["Ga", 0.9993, 0.0002, 0.5582], ["Ga", 0.171, 0.34, 0.559], ["Ga", 0.3357, 0.6686, 0.5516], ["Ga", 0.3328, 0.1737, 0.5628], ["Ga", 0.5072, 0.4991, 0.5596], ["Ga", 0.6761, 0.8358, 0.5516], ["Ga", 0.4868, 0.9831, 0.5625], ["Ga", 0.6632, 0.3315, 0.5606], ["Ga", 0.8637, 0.6789, 0.5604], ["Ga", 0.8378, 0.1732, 0.5599], ["N", 0.1689, 0.6681, 0.546], ["N", 0.3265, 0.9984, 0.5499], ["N", 0.1676, 0.1707, 0.5475], ["N", 0.3406, 0.5034, 0.5459], ["N", 0.5057, 0.8325, 0.5447], ["N", 0.4982, 0.3303, 0.5461], ["N", 0.6803, 0.669, 0.5482], ["N", 0.8347, 0.008, 0.5452], ["N", 0.6606, 0.1586, 0.5493], ["N", 0.8323, 0.498, 0.5471], ["N", 0.0029, 0.8441, 0.5426], ["N", 0.0027, 0.3362, 0.546], ["Ga", 0.1642, 0.6664, 0.5066], ["Ga", 0.3318, 0.0005, 0.509], ["Ga", 0.1676, 0.1669, 0.508], ["Ga", 0.334, 0.4982, 0.5064], ["Ga", 0.5009, 0.8354, 0.5054], ["Ga", 0.4995, 0.3315, 0.5076], ["Ga", 0.6689, 0.6646, 0.5073], ["Ga", 0.8361, 0.0036, 0.5062], ["Ga", 0.6659, 0.1656, 0.5087], ["Ga", 0.8327, 0.4992, 0.508], ["Ga", 0.9998, 0.8342, 0.5056], ["Ga", 0.0003, 0.3339, 0.5075], ["N", 0.0, 0.5, 0.4945], ["N", 0.1667, 0.8333, 0.4945], ["N", 0.0, 0.0, 0.4945], ["N", 0.1667, 0.3333, 0.4945], ["N", 0.3333, 0.6667, 0.4945], ["N", 0.3333, 0.1667, 0.4945], ["N", 0.5, 0.5, 0.4945], ["N", 0.6667, 0.8333, 0.4945], ["N", 0.5, 0.0, 0.4945], ["N", 0.6667, 0.3333, 0.4945], ["N", 0.8333, 0.6667, 0.4945], ["N", 0.8333, 0.1667, 0.4945], ["Ga", 0.0, 0.5, 0.4555], ["Ga", 0.1667, 0.8333, 0.4555], ["Ga", 0.0, 0.0, 0.4555], ["Ga", 0.1667, 0.3333, 0.4555], ["Ga", 0.3333, 0.6667, 0.4555], ["Ga", 0.3333, 0.1667, 0.4555], ["Ga", 0.5, 0.5, 0.4555], ["Ga", 0.6667, 0.8333, 0.4555], ["Ga", 0.5, 0.0, 0.4555], ["Ga", 0.6667, 0.3333, 0.4555], ["Ga", 0.8333, 0.6667, 0.4555], ["Ga", 0.8333, 0.1667, 0.4555], ["N", 0.1667, 0.6667, 0.4427], ["N", 0.3333, 1.0, 0.4427], ["N", 0.1667, 0.1667, 0.4427], ["N", 0.3333, 0.5, 0.4427], ["N", 0.5, 0.8333, 0.4427], ["N", 0.5, 0.3333, 0.4427], ["N", 0.6667, 0.6667, 0.4427], ["N", 0.8333, 1.0, 0.4427], ["N", 0.6667, 0.1667, 0.4427], ["N", 0.8333, 0.5, 0.4427], ["N", 0.0, 0.8333, 0.4427], ["N", 1.0, 0.3333, 0.4427], ["Ga", 0.1667, 0.6667, 0.4038], ["Ga", 0.3333, 1.0, 0.4038], ["Ga", 0.1667, 0.1667, 0.4038], ["Ga", 0.3333, 0.5, 0.4038], ["Ga", 0.5, 0.8333, 0.4038], ["Ga", 0.5, 0.3333, 0.4038], ["Ga", 0.6667, 0.6667, 0.4038], ["Ga", 0.8333, 1.0, 0.4038], ["Ga", 0.6667, 0.1667, 0.4038], ["Ga", 0.8333, 0.5, 0.4038], ["Ga", 0.0, 0.8333, 0.4038], ["Ga", 1.0, 0.3333, 0.4038], ["N", 0.0, 0.5, 0.391], ["N", 0.1667, 0.8333, 0.391], ["N", 0.0, 0.0, 0.391], ["N", 0.1667, 0.3333, 0.391], ["N", 0.3333, 0.6667, 0.391], ["N", 0.3333, 0.1667, 0.391], ["N", 0.5, 0.5, 0.391], ["N", 0.6667, 0.8333, 0.391], ["N", 0.5, 0.0, 0.391], ["N", 0.6667, 0.3333, 0.391], ["N", 0.8333, 0.6667, 0.391], ["N", 0.8333, 0.1667, 0.391], ["Ga", 0.0, 0.5, 0.352], ["Ga", 0.1667, 0.8333, 0.352], ["Ga", 0.0, 0.0, 0.352], ["Ga", 0.1667, 0.3333, 0.352], ["Ga", 0.3333, 0.6667, 0.352], ["Ga", 0.3333, 0.1667, 0.352], ["Ga", 0.5, 0.5, 0.352], ["Ga", 0.6667, 0.8333, 0.352], ["Ga", 0.5, 0.0, 0.352], ["Ga", 0.6667, 0.3333, 0.352], ["Ga", 0.8333, 0.6667, 0.352], ["Ga", 0.8333, 0.1667, 0.352], ["N", 0.1667, 0.6667, 0.3393], ["N", 0.3333, 1.0, 0.3393], ["N", 0.1667, 0.1667, 0.3393], ["N", 0.3333, 0.5, 0.3393], ["N", 0.5, 0.8333, 0.3393], ["N", 0.5, 0.3333, 0.3393], ["N", 0.6667, 0.6667, 0.3393], ["N", 0.8333, 1.0, 0.3393], ["N", 0.6667, 0.1667, 0.3393], ["N", 0.8333, 0.5, 0.3393], ["N", 0.0, 0.8333, 0.3393], ["N", 1.0, 0.3333, 0.3393], ["H", 0.3333, 1.0, 0.3189], ["H", 0.1667, 0.1667, 0.3189], ["H", 0.3333, 0.5, 0.3189], ["H", 0.5, 0.8333, 0.3189], ["H", 0.6667, 0.6667, 0.3189], ["H", 0.6667, 0.1667, 0.3189], ["H", 0.8333, 0.5, 0.3189], ["H", 0.0, 0.8333, 0.3189], ["H", 1.0, 0.3333, 0.3189], ["Ga", 0.0009, 0.5049, 0.999], ["Ga", 0.1655, 0.8365, 0.0015], ["Ga", 0.0004, 0.0027, 0.0011], ["Ga", 0.1646, 0.3358, 0.9993], ["Ga", 0.3307, 0.6629, 0.9992], ["Ga", 0.3339, 0.1678, 0.0024], ["Ga", 0.499, 0.4951, 0.9989], ["Ga", 0.6637, 0.8318, 0.0073], ["Ga", 0.4978, 0.9953, 0.0006], ["Ga", 0.6616, 0.3286, 0.0001], ["Ga", 0.8336, 0.6662, 0.9991], ["Ga", 0.8302, 0.1696, 0.0024], ["N", 0.1669, 0.6694, 0.0127], ["N", 0.3337, 0.9997, 0.0132], ["N", 0.1657, 0.1702, 0.013], ["N", 0.3333, 0.4972, 0.0121], ["N", 0.495, 0.8274, 0.0136], ["N", 0.5, 0.3321, 0.0139], ["N", 0.666, 0.665, 0.0121], ["N", 0.8322, 0.0008, 0.0128], ["N", 0.6632, 0.1643, 0.0138], ["N", 0.8304, 0.4968, 0.0117], ["N", 0.9968, 0.8353, 0.0133], ["N", 0.9992, 0.3372, 0.0126], ["Ga", 0.1666, 0.6667, 0.0517], ["Ga", 0.3334, 0.9998, 0.0522], ["Ga", 0.167, 0.1681, 0.0521], ["Ga", 0.3335, 0.4994, 0.0513], ["Ga", 0.4972, 0.8323, 0.0528], ["Ga", 0.5005, 0.3334, 0.0523], ["Ga", 0.6666, 0.664, 0.0522], ["Ga", 0.835, 0.0015, 0.0529], ["Ga", 0.6659, 0.1669, 0.0523], ["Ga", 0.8332, 0.499, 0.0513], ["Ga", 0.9995, 0.8333, 0.052], ["Ga", 0.001, 0.3351, 0.0518], ["N", 0.0, 0.5, 0.0645], ["N", 0.1667, 0.8333, 0.0645], ["N", 0.0, 0.0, 0.0645], ["N", 0.1667, 0.3333, 0.0645], ["N", 0.3333, 0.6667, 0.0645], ["N", 0.3333, 0.1667, 0.0645], ["N", 0.5, 0.5, 0.0645], ["N", 0.6667, 0.8333, 0.0645], ["N", 0.5, 0.0, 0.0645], ["N", 0.6667, 0.3333, 0.0645], ["N", 0.8333, 0.6667, 0.0645], ["N", 0.8333, 0.1667, 0.0645], ["Ga", 0.0, 0.5, 0.1035], ["Ga", 0.1667, 0.8333, 0.1035], ["Ga", 0.0, 0.0, 0.1035], ["Ga", 0.1667, 0.3333, 0.1035], ["Ga", 0.3333, 0.6667, 0.1035], ["Ga", 0.3333, 0.1667, 0.1035], ["Ga", 0.5, 0.5, 0.1035], ["Ga", 0.6667, 0.8333, 0.1035], ["Ga", 0.5, 0.0, 0.1035], ["Ga", 0.6667, 0.3333, 0.1035], ["Ga", 0.8333, 0.6667, 0.1035], ["Ga", 0.8333, 0.1667, 0.1035], ["N", 0.1667, 0.6667, 0.1162], ["N", 0.3333, 1.0, 0.1162], ["N", 0.1667, 0.1667, 0.1162], ["N", 0.3333, 0.5, 0.1162], ["N", 0.5, 0.8333, 0.1162], ["N", 0.5, 0.3333, 0.1162], ["N", 0.6667, 0.6667, 0.1162], ["N", 0.8333, 1.0, 0.1162], ["N", 0.6667, 0.1667, 0.1162], ["N", 0.8333, 0.5, 0.1162], ["N", 0.0, 0.8333, 0.1162], ["N", 1.0, 0.3333, 0.1162], ["Ga", 0.1667, 0.6667, 0.1552], ["Ga", 0.3333, 1.0, 0.1552], ["Ga", 0.1667, 0.1667, 0.1552], ["Ga", 0.3333, 0.5, 0.1552], ["Ga", 0.5, 0.8333, 0.1552], ["Ga", 0.5, 0.3333, 0.1552], ["Ga", 0.6667, 0.6667, 0.1552], ["Ga", 0.8333, 1.0, 0.1552], ["Ga", 0.6667, 0.1667, 0.1552], ["Ga", 0.8333, 0.5, 0.1552], ["Ga", 0.0, 0.8333, 0.1552], ["Ga", 1.0, 0.3333, 0.1552], ["N", 0.0, 0.5, 0.168], ["N", 0.1667, 0.8333, 0.168], ["N", 0.0, 0.0, 0.168], ["N", 0.1667, 0.3333, 0.168], ["N", 0.3333, 0.6667, 0.168], ["N", 0.3333, 0.1667, 0.168], ["N", 0.5, 0.5, 0.168], ["N", 0.6667, 0.8333, 0.168], ["N", 0.5, 0.0, 0.168], ["N", 0.6667, 0.3333, 0.168], ["N", 0.8333, 0.6667, 0.168], ["N", 0.8333, 0.1667, 0.168], ["Ga", 0.0, 0.5, 0.207], ["Ga", 0.1667, 0.8333, 0.207], ["Ga", 0.0, 0.0, 0.207], ["Ga", 0.1667, 0.3333, 0.207], ["Ga", 0.3333, 0.6667, 0.207], ["Ga", 0.3333, 0.1667, 0.207], ["Ga", 0.5, 0.5, 0.207], ["Ga", 0.6667, 0.8333, 0.207], ["Ga", 0.5, 0.0, 0.207], ["Ga", 0.6667, 0.3333, 0.207], ["Ga", 0.8333, 0.6667, 0.207], ["Ga", 0.8333, 0.1667, 0.207], ["N", 0.1667, 0.6667, 0.2197], ["N", 0.3333, 1.0, 0.2197], ["N", 0.1667, 0.1667, 0.2197], ["N", 0.3333, 0.5, 0.2197], ["N", 0.5, 0.8333, 0.2197], ["N", 0.5, 0.3333, 0.2197], ["N", 0.6667, 0.6667, 0.2197], ["N", 0.8333, 1.0, 0.2197], ["N", 0.6667, 0.1667, 0.2197], ["N", 0.8333, 0.5, 0.2197], ["N", 0.0, 0.8333, 0.2197], ["N", 1.0, 0.3333, 0.2197], ["H", 0.3333, 1.0, 0.24], ["H", 0.1667, 0.1667, 0.24], ["H", 0.3333, 0.5, 0.24], ["H", 0.5, 0.8333, 0.24], ["H", 0.6667, 0.6667, 0.24], ["H", 0.6667, 0.1667, 0.24], ["H", 0.8333, 0.5, 0.24], ["H", 0.0, 0.8333, 0.24], ["H", 1.0, 0.3333, 0.24], ["O", 0.6421, 0.323, 0.5966], ["Ba", 0.8382, 0.5398, 0.7043], ["O", 0.5098, 0.4948, 0.5951], ["O", 0.0059, 0.4687, 0.5957], ["O", 0.182, 0.0446, 0.7299], ["O", 0.8762, 0.9901, 0.8278], ["Ba", 0.1723, 0.705, 0.6273], ["Al", 0.9335, 0.0366, 0.8899], ["O", 0.7065, 0.2383, 0.6745], ["Al", 0.52, 0.3572, 0.6151], ["O", 0.7244, 0.1529, 0.7301], ["O", 0.1454, 0.8569, 0.9646], ["Al", 0.9787, 0.1728, 0.9504], ["O", 0.9972, 0.6888, 0.6587], ["O", 0.5214, 0.4672, 0.9643], ["O", 0.0186, 0.6432, 0.7751], ["O", 0.9113, 0.8681, 0.8934], ["Al", 0.0136, 0.691, 0.9496], ["O", 0.6356, 0.512, 0.6386], ["Ba", 0.3833, 0.6697, 0.8059], ["Ba", 0.0321, 0.5598, 0.8739], ["O", 0.382, 0.185, 0.7874], ["Ba", 0.1478, 0.9308, 0.775], ["Al", 0.7951, 0.1654, 0.8983], ["O", 0.4895, 0.33, 0.9158], ["Al", 0.3298, 0.5242, 0.7437], ["Ba", 0.184, 0.2637, 0.7818], ["O", 0.8656, 0.7894, 0.7084], ["Ba", 0.5765, 0.4425, 0.8075], ["O", 0.5428, 0.6718, 0.9], ["O", 0.4724, 0.0974, 0.6977], ["Al", 0.9339, 0.6374, 0.8055], ["O", 0.6458, 0.1132, 0.918], ["O", 0.8582, 0.6681, 0.9635], ["O", 0.8756, 0.1803, 0.5975], ["O", 0.7739, 0.0247, 0.8785], ["O", 0.337, 0.2185, 0.5995], ["O", 0.0425, 0.4133, 0.6433], ["O", 0.4266, 0.6641, 0.721], ["O", 0.8247, 0.1661, 0.965], ["Ba", 0.8002, 0.2143, 0.8313], ["Ba", 0.8345, 0.7911, 0.6596], ["Al", 0.5092, 0.4747, 0.6636], ["O", 0.1958, 0.5354, 0.913], ["Ba", 0.4367, 0.132, 0.8828], ["O", 0.0841, 0.1398, 0.8725], ["Ba", 0.5482, 0.9484, 0.7583], ["O", 0.8452, 0.3171, 0.8814], ["Al", 0.4579, 0.1176, 0.8105], ["O", 0.1419, 0.0218, 0.8277], ["O", 0.3525, 0.3874, 0.644], ["O", 0.6082, 0.929, 0.6937], ["O", 0.435, 0.5064, 0.7685], ["O", 0.7484, 0.9341, 0.6294], ["Al", 0.1451, 0.6493, 0.7524], ["Al", 0.5416, 0.2372, 0.6745], ["O", 0.2283, 0.3606, 0.7283], ["O", 0.0607, 0.1712, 0.6293], ["Ba", 0.6952, 0.6003, 0.9203], ["Al", 0.4834, 0.3075, 0.9495], ["O", 0.2167, 0.5502, 0.7655], ["Al", 0.8285, 0.8921, 0.7978], ["O", 0.8268, 0.4622, 0.8147], ["Ba", 0.4222, 0.2684, 0.735], ["O", 0.6459, 0.8249, 0.7931], ["O", 0.013, 0.7082, 0.9154], ["O", 0.1797, 0.0164, 0.9181], ["O", 0.0352, 0.5468, 0.9616], ["Al", 0.6398, 0.0999, 0.6996], ["O", 0.0125, 0.7169, 0.5855], ["Ba", 0.1709, 0.4702, 0.6866], ["O", 0.5168, 0.2268, 0.8393], ["Ba", 0.6162, 0.0804, 0.6269], ["O", 0.121, 0.3382, 0.9617], ["O", 0.4971, 0.2279, 0.6414], ["O", 0.4553, 0.5559, 0.8403], ["Ba", 0.8223, 0.3556, 0.7649], ["O", 0.0902, 0.2729, 0.8254], ["O", 0.54, 0.3824, 0.6885], ["Al", 0.1709, 0.0221, 0.9513], ["O", 0.6098, 0.1325, 0.7947], ["O", 0.3425, 0.942, 0.8216], ["O", 0.1894, 0.8808, 0.8735], ["O", 0.3187, 0.6387, 0.9634], ["O", 0.4417, 0.8932, 0.5952], ["Ba", 0.4416, 0.7926, 0.9208], ["O", 0.6928, 0.4627, 0.7487], ["Al", 0.2378, 0.2748, 0.6191], ["Ba", 0.6878, 0.6847, 0.7483], ["Ba", 0.9681, 0.0499, 0.7219], ["O", 0.0268, 0.0478, 0.9638], ["O", 0.3517, 0.7265, 0.6664], ["Ba", 0.507, 0.6889, 0.6223], ["O", 0.6236, 0.2765, 0.9635], ["Al", 0.0522, 0.1078, 0.8378], ["O", 0.526, 0.9828, 0.9655], ["O", 0.3273, 0.1641, 0.9649], ["Ba", 0.3162, 0.4181, 0.879], ["O", 0.5483, 0.6449, 0.6731], ["O", 0.9455, 0.9491, 0.592], ["Al", 0.0314, 0.3396, 0.6123], ["O", 0.0667, 0.5804, 0.7213], ["O", 0.0611, 0.7193, 0.8307], ["O", 0.9303, 0.9899, 0.7705], ["O", 0.9329, 0.1476, 0.9174], ["O", 0.19, 0.3703, 0.5959], ["Al", 0.1681, 0.5102, 0.9467], ["Ba", 0.2175, 0.8728, 0.7018], ["Al", 0.6556, 0.1389, 0.9518], ["O", 0.2768, 0.8258, 0.7493], ["Al", 0.1829, 0.8943, 0.8379], ["O", 0.841, 0.7335, 0.8018], ["Ba", 0.6861, 0.7703, 0.8547], ["Al", 0.4859, 0.7496, 0.6893], ["Ba", 0.8335, 0.4533, 0.6345], ["Al", 0.9042, 0.0451, 0.6132], ["Al", 0.073, 0.8725, 0.8981]]}, "structure_after_r2scan": {"lattice_angstrom": [[9.567, 5.524, 0.0], [-9.567, 5.524, 0.0], [0.0, 0.0, 50.194]], "sites_fractional": [["Ga", 0.0031, 0.503, 0.5599], ["Ga", 0.1509, 0.8234, 0.5594], ["Ga", 0.9933, 0.9967, 0.5565], ["Ga", 0.1736, 0.3398, 0.5592], ["Ga", 0.3464, 0.689, 0.5587], ["Ga", 0.3343, 0.17, 0.5619], ["Ga", 0.5061, 0.4974, 0.5591], ["Ga", 0.6952, 0.8423, 0.556], ["Ga", 0.4892, 0.9781, 0.56], ["Ga", 0.663, 0.3308, 0.5603], ["Ga", 0.8625, 0.6799, 0.561], ["Ga", 0.8386, 0.1718, 0.559], ["N", 0.1718, 0.6685, 0.5461], ["N", 0.3289, 0.9957, 0.5494], ["N", 0.1672, 0.1677, 0.5476], ["N", 0.3406, 0.5112, 0.5479], ["N", 0.521, 0.8356, 0.5445], ["N", 0.4977, 0.3285, 0.5454], ["N", 0.6806, 0.667, 0.5481], ["N", 0.8391, 0.0144, 0.5428], ["N", 0.6615, 0.1583, 0.5489], ["N", 0.8339, 0.4984, 0.5472], ["N", 0.0047, 0.8431, 0.5425], ["N", 0.0049, 0.3363, 0.546], ["Ga", 0.1667, 0.6663, 0.5074], ["Ga", 0.3318, 0.9999, 0.5088], ["Ga", 0.167, 0.1667, 0.5081], ["Ga", 0.3343, 0.5022, 0.5082], ["Ga", 0.5025, 0.8338, 0.5065], ["Ga", 0.4996, 0.332, 0.5074], ["Ga", 0.6691, 0.6659, 0.508], ["Ga", 0.834, 0.0023, 0.5054], ["Ga", 0.666, 0.1652, 0.5086], ["Ga", 0.8331, 0.4999, 0.5083], ["Ga", 0.0002, 0.8338, 0.5056], ["Ga", 0.0006, 0.3336, 0.5076], ["N", 0.0, 0.5, 0.4945], ["N", 0.1667, 0.8333, 0.4945], ["N", 0.0, 0.0, 0.4945], ["N", 0.1667, 0.3333, 0.4945], ["N", 0.3333, 0.6667, 0.4945], ["N", 0.3333, 0.1667, 0.4945], ["N", 0.5, 0.5, 0.4945], ["N", 0.6667, 0.8333, 0.4945], ["N", 0.5, 0.0, 0.4945], ["N", 0.6667, 0.3333, 0.4945], ["N", 0.8333, 0.6667, 0.4945], ["N", 0.8333, 0.1667, 0.4945], ["Ga", 0.0, 0.5, 0.4555], ["Ga", 0.1667, 0.8333, 0.4555], ["Ga", 0.0, 0.0, 0.4555], ["Ga", 0.1667, 0.3333, 0.4555], ["Ga", 0.3333, 0.6667, 0.4555], ["Ga", 0.3333, 0.1667, 0.4555], ["Ga", 0.5, 0.5, 0.4555], ["Ga", 0.6667, 0.8333, 0.4555], ["Ga", 0.5, 0.0, 0.4555], ["Ga", 0.6667, 0.3333, 0.4555], ["Ga", 0.8333, 0.6667, 0.4555], ["Ga", 0.8333, 0.1667, 0.4555], ["N", 0.1667, 0.6667, 0.4427], ["N", 0.3333, 1.0, 0.4427], ["N", 0.1667, 0.1667, 0.4427], ["N", 0.3333, 0.5, 0.4427], ["N", 0.5, 0.8333, 0.4427], ["N", 0.5, 0.3333, 0.4427], ["N", 0.6667, 0.6667, 0.4427], ["N", 0.8333, 1.0, 0.4427], ["N", 0.6667, 0.1667, 0.4427], ["N", 0.8333, 0.5, 0.4427], ["N", 0.0, 0.8333, 0.4427], ["N", 1.0, 0.3333, 0.4427], ["Ga", 0.1667, 0.6667, 0.4038], ["Ga", 0.3333, 1.0, 0.4038], ["Ga", 0.1667, 0.1667, 0.4038], ["Ga", 0.3333, 0.5, 0.4038], ["Ga", 0.5, 0.8333, 0.4038], ["Ga", 0.5, 0.3333, 0.4038], ["Ga", 0.6667, 0.6667, 0.4038], ["Ga", 0.8333, 1.0, 0.4038], ["Ga", 0.6667, 0.1667, 0.4038], ["Ga", 0.8333, 0.5, 0.4038], ["Ga", 0.0, 0.8333, 0.4038], ["Ga", 1.0, 0.3333, 0.4038], ["N", 0.0, 0.5, 0.391], ["N", 0.1667, 0.8333, 0.391], ["N", 0.0, 0.0, 0.391], ["N", 0.1667, 0.3333, 0.391], ["N", 0.3333, 0.6667, 0.391], ["N", 0.3333, 0.1667, 0.391], ["N", 0.5, 0.5, 0.391], ["N", 0.6667, 0.8333, 0.391], ["N", 0.5, 0.0, 0.391], ["N", 0.6667, 0.3333, 0.391], ["N", 0.8333, 0.6667, 0.391], ["N", 0.8333, 0.1667, 0.391], ["Ga", 0.0, 0.5, 0.352], ["Ga", 0.1667, 0.8333, 0.352], ["Ga", 0.0, 0.0, 0.352], ["Ga", 0.1667, 0.3333, 0.352], ["Ga", 0.3333, 0.6667, 0.352], ["Ga", 0.3333, 0.1667, 0.352], ["Ga", 0.5, 0.5, 0.352], ["Ga", 0.6667, 0.8333, 0.352], ["Ga", 0.5, 0.0, 0.352], ["Ga", 0.6667, 0.3333, 0.352], ["Ga", 0.8333, 0.6667, 0.352], ["Ga", 0.8333, 0.1667, 0.352], ["N", 0.1667, 0.6667, 0.3393], ["N", 0.3333, 1.0, 0.3393], ["N", 0.1667, 0.1667, 0.3393], ["N", 0.3333, 0.5, 0.3393], ["N", 0.5, 0.8333, 0.3393], ["N", 0.5, 0.3333, 0.3393], ["N", 0.6667, 0.6667, 0.3393], ["N", 0.8333, 1.0, 0.3393], ["N", 0.6667, 0.1667, 0.3393], ["N", 0.8333, 0.5, 0.3393], ["N", 0.0, 0.8333, 0.3393], ["N", 1.0, 0.3333, 0.3393], ["H", 0.3333, 1.0, 0.3189], ["H", 0.1667, 0.1667, 0.3189], ["H", 0.3333, 0.5, 0.3189], ["H", 0.5, 0.8333, 0.3189], ["H", 0.6667, 0.6667, 0.3189], ["H", 0.6667, 0.1667, 0.3189], ["H", 0.8333, 0.5, 0.3189], ["H", 0.0, 0.8333, 0.3189], ["H", 1.0, 0.3333, 0.3189], ["Ga", 0.9995, 0.5049, 0.9987], ["Ga", 0.1646, 0.8364, 0.0008], ["Ga", 0.9995, 0.0027, 0.0005], ["Ga", 0.1635, 0.3357, 0.9987], ["Ga", 0.3294, 0.6629, 0.9989], ["Ga", 0.3329, 0.1679, 0.0016], ["Ga", 0.4973, 0.4947, 0.9983], ["Ga", 0.6627, 0.8324, 0.0063], ["Ga", 0.497, 0.9954, 0.0003], ["Ga", 0.6601, 0.3285, 0.9994], ["Ga", 0.8322, 0.6662, 0.9988], ["Ga", 0.8293, 0.1701, 0.0018], ["N", 0.1655, 0.6697, 0.0127], ["N", 0.3325, 0.9999, 0.013], ["N", 0.1651, 0.1704, 0.0128], ["N", 0.3319, 0.4967, 0.012], ["N", 0.4942, 0.8275, 0.0136], ["N", 0.4988, 0.3315, 0.0137], ["N", 0.6647, 0.665, 0.0119], ["N", 0.8318, 0.0013, 0.0127], ["N", 0.6627, 0.165, 0.0137], ["N", 0.8292, 0.4965, 0.0117], ["N", 0.9963, 0.8357, 0.0132], ["N", 0.9986, 0.3375, 0.0125], ["Ga", 0.1665, 0.667, 0.0515], ["Ga", 0.3332, 0.9999, 0.0518], ["Ga", 0.167, 0.1683, 0.0517], ["Ga", 0.3332, 0.4991, 0.051], ["Ga", 0.4972, 0.8323, 0.0525], ["Ga", 0.5003, 0.3332, 0.0519], ["Ga", 0.6664, 0.6642, 0.0518], ["Ga", 0.8348, 0.0015, 0.0525], ["Ga", 0.6658, 0.1671, 0.052], ["Ga", 0.8329, 0.4988, 0.051], ["Ga", 0.9995, 0.8334, 0.0518], ["Ga", 0.0009, 0.3352, 0.0515], ["N", 0.0, 0.5, 0.0645], ["N", 0.1667, 0.8333, 0.0645], ["N", 0.0, 0.0, 0.0645], ["N", 0.1667, 0.3333, 0.0645], ["N", 0.3333, 0.6667, 0.0645], ["N", 0.3333, 0.1667, 0.0645], ["N", 0.5, 0.5, 0.0645], ["N", 0.6667, 0.8333, 0.0645], ["N", 0.5, 0.0, 0.0645], ["N", 0.6667, 0.3333, 0.0645], ["N", 0.8333, 0.6667, 0.0645], ["N", 0.8333, 0.1667, 0.0645], ["Ga", 0.0, 0.5, 0.1035], ["Ga", 0.1667, 0.8333, 0.1035], ["Ga", 0.0, 0.0, 0.1035], ["Ga", 0.1667, 0.3333, 0.1035], ["Ga", 0.3333, 0.6667, 0.1035], ["Ga", 0.3333, 0.1667, 0.1035], ["Ga", 0.5, 0.5, 0.1035], ["Ga", 0.6667, 0.8333, 0.1035], ["Ga", 0.5, 0.0, 0.1035], ["Ga", 0.6667, 0.3333, 0.1035], ["Ga", 0.8333, 0.6667, 0.1035], ["Ga", 0.8333, 0.1667, 0.1035], ["N", 0.1667, 0.6667, 0.1162], ["N", 0.3333, 1.0, 0.1162], ["N", 0.1667, 0.1667, 0.1162], ["N", 0.3333, 0.5, 0.1162], ["N", 0.5, 0.8333, 0.1162], ["N", 0.5, 0.3333, 0.1162], ["N", 0.6667, 0.6667, 0.1162], ["N", 0.8333, 1.0, 0.1162], ["N", 0.6667, 0.1667, 0.1162], ["N", 0.8333, 0.5, 0.1162], ["N", 0.0, 0.8333, 0.1162], ["N", 1.0, 0.3333, 0.1162], ["Ga", 0.1667, 0.6667, 0.1552], ["Ga", 0.3333, 1.0, 0.1552], ["Ga", 0.1667, 0.1667, 0.1552], ["Ga", 0.3333, 0.5, 0.1552], ["Ga", 0.5, 0.8333, 0.1552], ["Ga", 0.5, 0.3333, 0.1552], ["Ga", 0.6667, 0.6667, 0.1552], ["Ga", 0.8333, 1.0, 0.1552], ["Ga", 0.6667, 0.1667, 0.1552], ["Ga", 0.8333, 0.5, 0.1552], ["Ga", 0.0, 0.8333, 0.1552], ["Ga", 1.0, 0.3333, 0.1552], ["N", 0.0, 0.5, 0.168], ["N", 0.1667, 0.8333, 0.168], ["N", 0.0, 0.0, 0.168], ["N", 0.1667, 0.3333, 0.168], ["N", 0.3333, 0.6667, 0.168], ["N", 0.3333, 0.1667, 0.168], ["N", 0.5, 0.5, 0.168], ["N", 0.6667, 0.8333, 0.168], ["N", 0.5, 0.0, 0.168], ["N", 0.6667, 0.3333, 0.168], ["N", 0.8333, 0.6667, 0.168], ["N", 0.8333, 0.1667, 0.168], ["Ga", 0.0, 0.5, 0.207], ["Ga", 0.1667, 0.8333, 0.207], ["Ga", 0.0, 0.0, 0.207], ["Ga", 0.1667, 0.3333, 0.207], ["Ga", 0.3333, 0.6667, 0.207], ["Ga", 0.3333, 0.1667, 0.207], ["Ga", 0.5, 0.5, 0.207], ["Ga", 0.6667, 0.8333, 0.207], ["Ga", 0.5, 0.0, 0.207], ["Ga", 0.6667, 0.3333, 0.207], ["Ga", 0.8333, 0.6667, 0.207], ["Ga", 0.8333, 0.1667, 0.207], ["N", 0.1667, 0.6667, 0.2197], ["N", 0.3333, 1.0, 0.2197], ["N", 0.1667, 0.1667, 0.2197], ["N", 0.3333, 0.5, 0.2197], ["N", 0.5, 0.8333, 0.2197], ["N", 0.5, 0.3333, 0.2197], ["N", 0.6667, 0.6667, 0.2197], ["N", 0.8333, 1.0, 0.2197], ["N", 0.6667, 0.1667, 0.2197], ["N", 0.8333, 0.5, 0.2197], ["N", 0.0, 0.8333, 0.2197], ["N", 1.0, 0.3333, 0.2197], ["H", 0.3333, 1.0, 0.24], ["H", 0.1667, 0.1667, 0.24], ["H", 0.3333, 0.5, 0.24], ["H", 0.5, 0.8333, 0.24], ["H", 0.6667, 0.6667, 0.24], ["H", 0.6667, 0.1667, 0.24], ["H", 0.8333, 0.5, 0.24], ["H", 0.0, 0.8333, 0.24], ["H", 1.0, 0.3333, 0.24], ["O", 0.6349, 0.3106, 0.5958], ["Ba", 0.8272, 0.5219, 0.7048], ["O", 0.4985, 0.4712, 0.5942], ["O", 0.0031, 0.4653, 0.5951], ["O", 0.1698, 0.0259, 0.7311], ["O", 0.8657, 0.9654, 0.8285], ["Ba", 0.1463, 0.6882, 0.6275], ["Al", 0.9238, 0.0304, 0.8887], ["O", 0.6923, 0.2064, 0.6745], ["Al", 0.5076, 0.333, 0.6146], ["O", 0.7142, 0.1168, 0.7299], ["O", 0.1428, 0.856, 0.9642], ["Al", 0.9756, 0.1713, 0.9496], ["O", 0.9638, 0.6489, 0.6587], ["O", 0.5162, 0.4648, 0.9639], ["O", 0.0065, 0.6218, 0.7741], ["O", 0.903, 0.863, 0.8931], ["Al", 0.0092, 0.6894, 0.9491], ["O", 0.6162, 0.4846, 0.6384], ["Ba", 0.3619, 0.6296, 0.8055], ["Ba", 0.0246, 0.5561, 0.8726], ["O", 0.3775, 0.1692, 0.7874], ["Ba", 0.1385, 0.9106, 0.7758], ["Al", 0.7897, 0.1629, 0.898], ["O", 0.4846, 0.3284, 0.915], ["Al", 0.3194, 0.5048, 0.7423], ["Ba", 0.1703, 0.2386, 0.7795], ["O", 0.8531, 0.7687, 0.708], ["Ba", 0.5702, 0.4263, 0.8079], ["O", 0.534, 0.6704, 0.9012], ["O", 0.4587, 0.0673, 0.6973], ["Al", 0.9272, 0.6186, 0.805], ["O", 0.6405, 0.1108, 0.9177], ["O", 0.8548, 0.6679, 0.9633], ["O", 0.8738, 0.1656, 0.5965], ["O", 0.7647, 0.0212, 0.8782], ["O", 0.3298, 0.1956, 0.5987], ["O", 0.0267, 0.3746, 0.6425], ["O", 0.4131, 0.648, 0.7198], ["O", 0.8225, 0.1655, 0.9646], ["Ba", 0.7943, 0.203, 0.8313], ["Ba", 0.811, 0.7627, 0.6593], ["Al", 0.4895, 0.442, 0.6635], ["O", 0.1907, 0.5359, 0.9132], ["Ba", 0.432, 0.1249, 0.8812], ["O", 0.073, 0.1348, 0.871], ["Ba", 0.5379, 0.922, 0.7605], ["O", 0.842, 0.3146, 0.8813], ["Al", 0.4549, 0.1026, 0.81], ["O", 0.1365, 0.0109, 0.8273], ["O", 0.3341, 0.35, 0.6433], ["O", 0.5977, 0.9061, 0.6885], ["O", 0.424, 0.4875, 0.7672], ["O", 0.7258, 0.9094, 0.6284], ["Al", 0.135, 0.6289, 0.7521], ["Al", 0.5285, 0.2085, 0.6745], ["O", 0.222, 0.3437, 0.726], ["O", 0.0475, 0.097, 0.6259], ["Ba", 0.6928, 0.603, 0.9189], ["Al", 0.481, 0.3071, 0.9486], ["O", 0.2014, 0.5237, 0.764], ["Al", 0.8158, 0.8665, 0.7986], ["O", 0.8237, 0.4448, 0.8148], ["Ba", 0.4141, 0.2498, 0.7354], ["O", 0.6303, 0.7939, 0.7958], ["O", 0.0067, 0.7058, 0.9153], ["O", 0.1736, 0.0138, 0.9173], ["O", 0.0315, 0.546, 0.9616], ["Al", 0.627, 0.0703, 0.6998], ["O", 0.0134, 0.7237, 0.5861], ["Ba", 0.1549, 0.4503, 0.6863], ["O", 0.5205, 0.2128, 0.8386], ["Ba", 0.5651, 0.0023, 0.6351], ["O", 0.118, 0.3369, 0.9614], ["O", 0.4925, 0.2006, 0.6406], ["O", 0.4403, 0.5312, 0.8423], ["Ba", 0.8099, 0.3306, 0.765], ["O", 0.0677, 0.2482, 0.8214], ["O", 0.5267, 0.3535, 0.688], ["Al", 0.1678, 0.0208, 0.9505], ["O", 0.6047, 0.1149, 0.7939], ["O", 0.3384, 0.93, 0.8222], ["O", 0.1803, 0.871, 0.8732], ["O", 0.3152, 0.6374, 0.9634], ["O", 0.396, 0.8242, 0.5889], ["Ba", 0.4317, 0.7925, 0.9198], ["O", 0.6796, 0.4379, 0.7488], ["Al", 0.2171, 0.2338, 0.6188], ["Ba", 0.6809, 0.6649, 0.7498], ["Ba", 0.9516, 0.026, 0.7219], ["O", 0.0242, 0.0468, 0.9634], ["O", 0.3415, 0.7116, 0.664], ["Ba", 0.4749, 0.6407, 0.6219], ["O", 0.6209, 0.276, 0.9631], ["Al", 0.0416, 0.093, 0.8365], ["O", 0.5246, 0.9825, 0.9654], ["O", 0.3248, 0.1627, 0.9642], ["Ba", 0.3096, 0.4073, 0.8823], ["O", 0.522, 0.6111, 0.6722], ["O", 0.8683, 0.9019, 0.585], ["Al", 0.0197, 0.3301, 0.6098], ["O", 0.0606, 0.5678, 0.7203], ["O", 0.0584, 0.7089, 0.8293], ["O", 0.9103, 0.9611, 0.7704], ["O", 0.9274, 0.1423, 0.9169], ["O", 0.1736, 0.3391, 0.5966], ["Al", 0.1646, 0.5099, 0.9466], ["Ba", 0.1986, 0.85, 0.7033], ["Al", 0.6528, 0.138, 0.9513], ["O", 0.2684, 0.8054, 0.75], ["Al", 0.1772, 0.8834, 0.8377], ["O", 0.8311, 0.7098, 0.8009], ["Ba", 0.6602, 0.7659, 0.8541], ["Al", 0.4702, 0.7259, 0.6878], ["Ba", 0.8063, 0.4069, 0.6361], ["Al", 0.8804, 0.0142, 0.6113], ["Al", 0.0656, 0.8686, 0.8975]]}, "definitions": "The barrier for holes is the channel's valence edge less the insulator's, and that for electrons is the insulator's conduction edge less the channel's. By our own rule, the glass's valence edge passes over one filled level for every 20 anions, which in oxides usually puts it 0.2 to 0.7 eV under the highest, and with nitrogen can put it further. Its conduction edge passes over up to as many empty levels that are spread over fewer than ten atoms.", "run_times": ["r²SCAN and HSE06 on the channel's crystal (4 atoms): 11 s on 16 vCPUs (Intel Xeon).", "melt, quench and vibrations of the glass with PET-MAD, 6 runs (108 atoms): 2,791 to 3,076 s each on 4 vCPUs (AMD EPYC).", "r²SCAN relaxation of the glass in the DFT code, 6 runs (108 atoms): 156 to 1,293 s each on 16 vCPUs (AMD EPYC, Intel Xeon).", "levels of the glass in the DFT code, once with HSE06 and twice with dielectric-dependent PBE0, 6 runs (108 atoms): 213 to 535 s each on 16 vCPUs (AMD EPYC, Intel Xeon).", "melt and quench of the insulator on the channel with PET-MAD, 10 runs (285 atoms): 631 to 1,203 s each on 16 vCPUs (AMD EPYC, Intel Xeon).", "r²SCAN relaxation of the stack in the DFT code, 10 runs (375 atoms): 346 to 986 s each on 16 vCPUs (AMD EPYC, Intel Xeon)."]}